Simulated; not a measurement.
{"property": "core-level binding energies and their shifts (XPS)", "surface": "α-cristobalite SiO₂(101) with 4.9 single silanols per nm²", "species": "SiMe3(NH2) (aminotrimethylsilane), adsorbed whole. No atom of it is within bonding distance of the surface. It donates 1 hydrogen bond and accepts 1 hydrogen bond.", "structure_from": "r²SCAN+rVV10 in our DFT code relaxed it, after a search with a learned potential. It's the lowest structure found in which the adsorbate stays whole, and its reactions, which may lead lower, weren't searched for. In that functional it lies at -0.89 eV from the clean slab and the free adsorbate.", "series": ["Core levels after adsorption of trimethylsilyl compounds, Me3SiX, on α-cristobalite SiO₂(101) with 4.9 single silanols per nm², changing the group X", "Core levels after adsorption of SiMe3(NH2) on the metals, nitrides and oxides that meet in selective deposition, changing the surface"], "slab": "The slab was cut from the bulk crystal, with two sheets of tetrahedra. Its lowest layers are held at the bulk's places, and their cut bonds are capped with H. Its top was annealed with the learned potential PET-MAD-S 1.6, and r²SCAN+rVV10 then chose among several forms. Here its cell has 64 O, 33 Si, 27 H, 3 C and N in all, on 1.63 nm², which makes 0.61 of the added species per nm².", "definition": "A binding energy is the energy that takes one electron out of that atom's core shell, with the other electrons relaxed and the nuclei held, as in the main line of an X-ray photoelectron spectrum (XPS). It counts from the clean face's vacuum level, with the substrate's own lines held where they are on the clean face, as spectra are aligned in practice. A measured spectrum counts from the sample's Fermi level, and so lies several eV lower, so it's the distances between the lines here, the substrate's included, that compare with one. A shift is this line less the other, so that a positive one is a higher binding energy. Its initial-state part is the change in the depth of the shell's Kohn–Sham level without a hole, and its final-state part is the rest, which is negative where the hole is better screened. Satellites, multiplets and vibrations are left out.", "method": "Plane-wave PAW DFT in VASP 6.6.1, in r²SCAN, HSE06 and PBEsol, all on that one structure, with a cutoff of 450 eV, real-space projectors, Gaussian smearing of 0.05 eV, the Γ point, and the Coulomb kernel cut off across the vacuum. The PAW files are O, Si_GW, H, C and N_GW. Each energy is the difference of two self-consistent total energies, with and without the hole (ΔSCF). The hole is spherical and has no spin, and the rest of the core is frozen. The runs have no spin. The electron leaves the slab. Our own classical correction turns the thin slab, with a hole in every cell, into a thick solid with one hole. It treats the hole as a charge in a layered dielectric (after Komsa and Pasquarello, Phys. Rev. Lett. 110, 095505, 2013), whose permittivity is the slab's own answer to a field in r²SCAN. With a hole the bands' fillings are held, with few or no empty bands, so VASP's warnings of too few bands and of their order are expected. The energy is minimised until a step gains under 3 meV, or for at most 16 steps (twice, if those still gain over 30), in PBEsol from the ground state's orbitals, and then in each other functional from the last one's. That aims at the state which grows out of the ground state, though where the hole pulls an empty level down, electrons can drift into it. Charges are Bader's, from critic2, and count the hole's own. They're only a rough guide to a shift, since a hole makes its atom's basin swell, and the border between two atoms of one element moves easily. So a species' gain of Bader electrons overstates what the hole draws from the slab, most of all where its atom is bonded to the surface. A bond here is a distance within about 0.4 Å of the sum of two covalent radii.", "scale": "The calculation gives only differences, so each functional is made to match one measured line of each element, which no shift depends on: Si 2p3/2 at 107.1 eV in SiH4 gas (our estimate from the 107.3 eV that Ozaki et al., 2016 give for Si 2p, which we take for the doublet's centre); N 1s at 405.52 eV in NH3 gas (as given by Jana and Herbert, 2023); C 1s at 290.84 eV in CH4 gas (as given by Wang and Chong, 2025); O 1s at 539.9 eV in H2O gas (as given by Ozaki et al., 2016).", "known_errors": "Our lab check was on OH, water and small molecules on oxides, half of them on TiO₂. r²SCAN missed 14 measured shifts between two lines of one element in one sample by 0.30 eV on average, or 11% of their mean size (HSE06 by 0.31 eV and PBEsol by 0.29 eV), and by 1.1 at most, and had the right sign in 14 of the 14 of 0.2 eV or more. It missed 4 distances between lines of unlike elements by 0.34 eV on average, or 0.16% (HSE06 by 0.26 eV and PBEsol by 0.53 eV), and by 0.5 at most. That met our own marks. It had no case like this one, with such a species on this sort of substrate, so these values' errors may be larger. On the molecules by which we chose the PAW files, r²SCAN's shifts differed on average from those of all-electron PySCF, whose whole core relaxes, by 0.18 eV for Si (7%; 6 molecules; 0.11 eV in the final-state part alone), 0.04 eV for N (1%; 8 molecules; 0.02 eV in the final-state part alone), 0.05 eV for C (1%; 10 molecules; 0.03 eV in the final-state part alone) and 0.03 eV for O (2%; 8 molecules; 0.05 eV in the final-state part alone). In tests on a few insulators and semiconductors, a line moved by 0.03 eV on average and 0.16 at most with the holes twice as far apart, at the same coverage (21 holes, in PBEsol); by 0.03 eV on average and 0.10 at most with a thicker slab (9 holes, in PBEsol); by 0.01 eV on average and 0.08 at most with a finer k-mesh (15 holes, in PBEsol); by 0.03 eV on average and 0.13 at most with a cutoff of 600 eV and exact projectors (9 holes, in r²SCAN). Between our thin slabs of one compound, the distance of the substrate's own lines from each other varies by up to about 0.4 eV (0.7 in SrTiO₃). No shift of a surface species from a free molecule was checked against measurements, and such a one also has the error of the face's vacuum level. The lines are for this coverage, and include the field of the species in the other cells. In three PBEsol tests outside metals, a quarter of the coverage moved a line by 0.14 to 0.37 eV, or 14 to 27% of the species' change to the vacuum level. A line also depends on its structure: bonds 0.02 Å shorter moved one molecule's Hf 4f by 0.22 eV.", "substrate": {"about": "Its own lines are of a hole on one atom near the clean slab's middle, which is only 4 Å under its outermost atoms, moved by their initial-state shifts to the mean of that element's atoms there.", "binding_energy_eV": {"Si 2p3/2": {"r²SCAN": 108.64, "HSE06": 108.69, "PBEsol": 108.4}, "O 1s": {"r²SCAN": 537.97, "HSE06": 537.95, "PBEsol": 537.94}}, "electronic_permittivity_in_the_slab's_middle_in_r²SCAN": 2.2, "change_of_the_vacuum_level_from_the_clean_face's_in_r²SCAN_eV": -0.4}, "lines": [{"line": "Si 2p3/2", "atom": "Si1", "which_is": "Si in SiMe3(NH2) (which has no bond to the surface), bonded to N and 3 C", "atoms_like_it_with_itself": 1, "bond_lengths_ang": {"N": [1.77], "C": [1.86, 1.86, 1.87]}, "height_over_the_clean_face's_outermost_heavy_atom_ang": 2.5, "binding_energy_eV": {"r²SCAN": 106.13, "HSE06": 106.15, "PBEsol": 106.1}, "shifts": [{"from": "the substrate's own line", "eV": {"r²SCAN": -2.51, "HSE06": -2.54, "PBEsol": -2.3}, "initial-state_part_in_r²SCAN_eV": -2.2, "final-state_part_in_r²SCAN_eV": -0.31}, {"from": "free SiMe3(NH2)'s Si bonded to N and 3 C", "eV": {"r²SCAN": 0.1, "HSE06": 0.09, "PBEsol": 0.06}, "initial-state_part_in_r²SCAN_eV": 0.74, "final-state_part_in_r²SCAN_eV": -0.64}], "in_r²SCAN": {"bader_charge_without_and_with_the_hole_e": [2.85, 2.07], "species'_gain_of_bader_electrons_with_the_hole": 0.07, "correction_for_the_hole's_images_already_included_eV": 2.33}}, {"line": "N 1s", "atom": "N2", "which_is": "N in SiMe3(NH2) (which has no bond to the surface), bonded to 2 H and Si", "atoms_like_it_with_itself": 1, "bond_lengths_ang": {"H": [1.02, 1.02], "Si": [1.77]}, "hydrogen_bonds": ["accepted from O, 1.61 Å from the H", "donated to O, 2.25 Å from the H"], "height_over_the_clean_face's_outermost_heavy_atom_ang": 1.6, "binding_energy_eV": {"r²SCAN": 404.35, "HSE06": 404.35, "PBEsol": 404.36}, "shifts": [{"from": "free SiMe3(NH2)'s N bonded to 2 H and Si", "eV": {"r²SCAN": 0.27, "HSE06": 0.26, "PBEsol": 0.25}, "initial-state_part_in_r²SCAN_eV": 1.15, "final-state_part_in_r²SCAN_eV": -0.88}], "in_r²SCAN": {"bader_charge_without_and_with_the_hole_e": [-1.58, -1.37], "species'_gain_of_bader_electrons_with_the_hole": 0.13, "correction_for_the_hole's_images_already_included_eV": 2.26}}, {"line": "C 1s", "atom": "C3", "which_is": "C in SiMe3(NH2) (which has no bond to the surface), bonded to 3 H and Si", "atoms_like_it_with_itself": 3, "bond_lengths_ang": {"H": [1.09, 1.09, 1.09], "Si": [1.86]}, "height_over_the_clean_face's_outermost_heavy_atom_ang": 2.9, "binding_energy_eV": {"r²SCAN": 289.74, "HSE06": 289.76, "PBEsol": 289.77}, "shifts": [{"from": "free SiMe3(NH2)'s C bonded to 3 H and Si", "eV": {"r²SCAN": 0.02, "HSE06": 0.01, "PBEsol": -0.02}, "initial-state_part_in_r²SCAN_eV": 0.57, "final-state_part_in_r²SCAN_eV": -0.55}], "in_r²SCAN": {"bader_charge_without_and_with_the_hole_e": [-0.76, -1.4], "species'_gain_of_bader_electrons_with_the_hole": 0.04, "range_of_the_like_atoms'_initial-state_shifts_from_this_one_eV": [-0.14, 0.05], "correction_for_the_hole's_images_already_included_eV": 2.37}}], "agreement_of_the_functionals": {"shifts_whose_sign_they_agree_on": 2, "shifts_whose_sign_they_disagree_on": 0, "other_shifts_within_0.1_eV_of_zero_in_one_or_more": 2, "their_mean_span": "0.08 eV, or 12% of the shifts' mean size"}, "clean_face's_top_atoms'_binding_energies_in_r²SCAN_eV": ["Si bonded to 4 O, 1.4 Å deep: 108.74", "Si bonded to 4 O, 1.8 Å deep: 108.64", "Si bonded to 4 O, 2.3 Å deep: 108.73", "Si bonded to 4 O, 2.9 Å deep: 108.63"], "structure": {"about": "In Å, with z along the outward normal. The atoms with lines are numbered, and the rest of the species and the slab's nearest atoms follow.", "cell_ang": [[12.857, 0.0, 0.0], [-2.052, 12.692, 0.0], [0.0, 0.0, 23.0]], "atoms": ["Si1 0.00 0.00 0.00", "N2 -1.04 -1.16 -0.85", "C3 -1.09 1.44 0.46", "C 0.74 -0.77 1.53", "H -0.03 -1.09 2.24", "H 1.34 -1.65 1.27", "H 1.39 -0.07 2.05", "C 1.32 0.49 -1.20", "H 1.88 1.36 -0.84", "H 0.90 0.76 -2.17", "H 2.04 -0.31 -1.36", "H -1.95 1.12 1.06", "H -0.54 2.18 1.04", "H -1.48 1.93 -0.44", "H -0.51 -1.85 -1.38", "H -1.66 -1.68 -0.25", "H -2.03 -0.35 -1.84", "O 1.18 -2.98 -2.35", "H -2.75 -2.41 -2.62", "O -2.74 0.11 -2.42", "O 1.39 2.05 -4.47", "O 2.63 -1.32 -3.78", "H 1.04 -3.93 -2.32", "O -1.11 1.85 -3.74", "O -2.46 -3.32 -2.74", "O 0.03 -1.47 -4.19", "O 3.17 3.14 -2.79", "Si 1.36 -2.32 -3.83", "H 4.08 3.10 -2.45", "Si -0.09 2.65 -4.70", "Si 2.94 2.42 -4.23"]}, "run_times": ["the ground state of a slab in VASP, in PBEsol and then r²SCAN and then HSE06, with its answer to a field (128 atoms): 929 s on 16 vCPUs (Intel Xeon).", "a core hole of a slab in VASP, in PBEsol and then r²SCAN and then HSE06, 3 runs (128 atoms): 755 to 810 s each on 16 vCPUs (AMD EPYC)."]}